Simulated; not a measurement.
{"formula": "Y2Au3Ga5", "space_group": "P-4m2", "property": "Mössbauer parameters", "of": {"nucleus": "197Au"}, "method": {"name": "r²SCAN", "program": "dft", "known_error": "Those of linear gold(I) were 11 to 38% too small, and those of square-planar gold(III) up to 1.9 mm/s off, most of all where the measured one is near zero."}, "notes": ["Spin–orbit coupling is left out, which can move the gradients at and beside Au. In our tests it moved some heavy elements' by next to nothing, and Bi's in Bi₂Se₃ by over half.", "The line was fitted to shifts from −1.47 to +2.45 mm/s, so one outside that range may be further off."], "values": {"sites": {"Au1": {"isomer_shift_mm_per_s": null, "quadrupole_splitting_mm_per_s": -1.49, "Vzz_1e21_V_per_m2": -14.1, "asymmetry": 0, "Vzz_axis": "along c"}, "Au2": {"isomer_shift_mm_per_s": null, "quadrupole_splitting_mm_per_s": -0.51, "Vzz_1e21_V_per_m2": -4.85, "asymmetry": 0.02, "Vzz_axis": "along c (towards a neighbouring Ga)"}}}, "structure": {"cell": {"a": 4.175, "c": 11.063}, "sites": [["Y", "2g", 0, 0.5, 0.2443], ["Au", "1a", 0, 0, 0], ["Au", "2g", 0, 0.5, 0.6393], ["Ga", "1b", 0.5, 0.5, 0], ["Ga", "1c", 0.5, 0.5, 0.5], ["Ga", "1d", 0, 0, 0.5], ["Ga", "2g", 0, 0.5, 0.8612]], "relaxed_in": "r²SCAN", "starting_structure": "a guess, made by putting other elements into another crystal's structure, and relaxing or resizing it with learned potentials"}, "ground_state": {"method": "r²SCAN", "program": "dft", "energy_above_hull_meV_per_atom": 0, "magnetic_order": "none"}, "notes_on_the_results": {"notes": ["The parameters are for atoms at rest. Velocities are for the γ ray of 77.3 keV. The splitting has the sign of eQVzz, for the ground level's tabulated quadrupole moment Q of +547 mb (Stone, IAEA, INDC(NDS)-0833, 2021). A site's number counts its element's sites in the structure's order.", "At Au1 the isomer shift comes out as +2.99 mm/s.", "At Au2 the isomer shift comes out as +4.39 mm/s.", "By Löwdin's projections in the DFT code, Au1's d orbitals hold 9.56 electrons, and dxy + dx²−y² − (dxz + dyz)/2 − dz² is +0.02, with z along the axis of Vzz; Au2's d orbitals hold 9.52 electrons, and dxy + dx²−y² − (dxz + dyz)/2 − dz² is +0.02, with z along the axis of Vzz. These counts move charge from anions to cations, so they compare only between sites with like neighbours, and to about 0.03 electron. A positive imbalance makes Vzz more positive, but uneven p orbitals, which aren't counted, often outweigh it.", "The isomer shift is against a source in Pt, from the density at the nucleus by a straight line that is fitted to the measured shifts of 12 sites. It misses those by nearly a fifth of their range, so the shift isn't given as a value."]}, "run_times": {"this_property": ["r²SCAN single point with electric field gradients (10 atoms, 1,960 k-points): 3.1 min on 4 vCPUs (Intel Xeon).", "r²SCAN single point with electric field gradients on a coarser k-mesh as a check (10 atoms, 968 k-points): 43 s on 4 vCPUs (Intel Xeon).", "r²SCAN single point (10 atoms, 432 k-points): 65 s on 4 vCPUs (Intel Xeon).", "Together these used 20 vCPU-minutes."]}}